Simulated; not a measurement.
{"formula": "Hf3NiP2", "space_group": "Pnma", "property": "plasma frequency and Fermi velocity", "method": {"name": "r²SCAN", "program": "The DFT code and BoltzTraP2 26.3.1", "known_error": "In our tests on 28 metals, its plasma frequencies missed the measured ones by 13% in the median and were mostly too high, most of all in the magnets Fe and FeSn, at 1.7 and 2.6 times the measured."}, "notes": ["BoltzTraP2 interpolated the bands from 650 irreducible k-points. The sums over the Fermi surface are at 300 K, without spin–orbit coupling. The plasma frequency is Drude's, unscreened. All electrons are taken to have one mean free path λ, which isn't calculated. Correlations that make electrons heavier are left out."], "structure": {"cell": {"a": 10.374, "b": 3.612, "c": 10.35}, "sites": [["Hf", "4c", 0.0528, 0.25, 0.1212], ["Hf", "4c", 0.2037, 0.25, 0.7953], ["Hf", "4c", 0.3784, 0.25, 0.066], ["Ni", "4c", 0.129, 0.25, 0.3783], ["P", "4c", 0.3104, 0.25, 0.4954], ["P", "4c", 0.4712, 0.25, 0.812]], "relaxed_in": "r²SCAN", "starting_structure": "a calculated one from the Alexandria database"}, "values": {"plasma_frequency_eV": 2.81, "rms_fermi_velocity_1e5_m_per_s": 3.37, "resistivity_times_mean_free_path_1e-16_ohm_m2": 22.6, "lowest_plasma_frequency_eV": 2.06, "highest_plasma_frequency_eV": 3.64, "resistivity_times_mean_free_path_along_best_axis_1e-16_ohm_m2": 13.8, "resistivity_times_mean_free_path_along_worst_axis_1e-16_ohm_m2": 38.7}, "ground_state": {"method": "r²SCAN", "program": "dft", "energy_above_hull_meV_per_atom": 43, "magnetic_order": "none"}, "notes_on_the_results": {"notes": ["The plasma frequency is 3.64 eV along b, 2.47 along c and 2.06 along a, with a root mean square of 2.81. On their own k-mesh, these sums have 0.43 states per eV and atom at the Fermi level.", "The resistivity times λ is 13.8 × 10⁻¹⁶ Ω m² along b, 29.0 along c and 38.7 along a, with a harmonic mean of 22.6."]}, "run_times": {"this_property": ["r²SCAN single point with band energies, 7 runs (24 atoms, 126 k-points): from 43 s (bands at 50 k-points) to 5.4 min (bands at 650 k-points) on 16 vCPUs, summing to 17 min.", "BoltzTraP2, band interpolation and Boltzmann transport, 4 runs (24 atoms, 10 bands): from 2 s (50 irreducible k-points) to 4 s (650 irreducible k-points) on 4 vCPUs (AMD EPYC), summing to 10 s.", "Together these used 4.6 vCPU-hours."]}}